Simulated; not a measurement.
{"formula": "BaRh2Ge4S6", "space_group": "Pbca", "property": "effective masses", "method": {"name": "r²SCAN without spin–orbit coupling or phonons, as the bare bands' conductivity masses, averaged over each edge's carriers at 300 K", "program": "The DFT code and BoltzTraP2 26.3.1", "known_error": "We have no test on the edges of a gap that may lie between d levels, whose masses depend strongly on the functional."}, "notes": ["A carrier's mass is the harmonic mean over directions.", "The distance to the next band is the least at one k-point, among the states within 0.1 eV of the edge.", "Coordinates of k are in the reciprocal axes of the conventional cell.", "The remaining notes are on the crystal's structure and ground state.", "The gap in r²SCAN is typically 20 to 30% too narrow, by our tests."], "structure": {"cell": {"a": 5.93, "b": 29.333, "c": 5.989}, "sites": [["Ba", "4a", 0, 0, 0], ["Rh", "8c", 0.0126, 0.2005, 0.4953], ["Ge", "8c", 0.0815, 0.6234, 0.9187], ["Ge", "8c", 0.1101, 0.6841, 0.3799], ["S", "8c", 0.0041, 0.5516, 0.0044], ["S", "8c", 0.0119, 0.1135, 0.9625], ["S", "8c", 0.1258, 0.2233, 0.8813]], "relaxed_in": "r²SCAN", "starting_structure": "a measured one from the Crystallography Open Database"}, "values": {"electron_mass_mₑ": 0.7, "electron_masses_by_direction_mₑ": {"along a": 0.47, "along c": 0.81, "along b": 1.1}, "electron_density_of_states_mass_mₑ": 1.7, "effective_density_of_conduction_states_at_300_K_per_cm3": 5.5e+19, "conduction_bottom_at": "near k = (0.4, 0, 0.4)", "distance_to_the_next_conduction_band_eV": 0.0, "hole_mass_mₑ": 0.68, "hole_masses_by_direction_mₑ": {"along a": 0.38, "along c": 0.55, "along b": 41}, "hole_density_of_states_mass_mₑ": 2.8, "effective_density_of_valence_states_at_300_K_per_cm3": 1.2e+20, "valence_top_at": "near k = (0.4, 0, 0.4)", "distance_to_the_next_valence_band_eV": 0.0}, "ground_state": {"method": "r²SCAN", "program": "dft", "energy_above_hull_meV_per_atom": 13, "magnetic_order": "none"}, "run_times": {"this_property": ["r²SCAN single point with band energies, 7 runs (52 atoms, 18 k-points): from 16 s (bands at 2 k-points) to 4.1 min (bands at 320 k-points) on 16 vCPUs (AMD EPYC), summing to 16 min.", "BoltzTraP2, band interpolation and Boltzmann transport (52 atoms, 16 bands, 587 irreducible k-points): 7 s on 4 vCPUs (AMD EPYC).", "Together these used 4.4 vCPU-hours."]}}